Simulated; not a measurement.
{"formula": "Cr3Pt", "space_group": "Pm-3n", "property": "electric field gradients and quadrupole couplings", "method": {"name": "r²SCAN", "program": "dft", "known_error": "In our tests on 74 crystals, none a known magnet or with a U, 83 quadrupole couplings lay typically 10% from the measured ones, but small ones can be far off, and in four salts with nearly degenerate d orbitals Fe's Mössbauer splittings were mostly 1.6 to 3 times too large."}, "notes": ["The gradients are for atoms at rest. Vzz is the tensor's principal value of largest size. A coupling is the size of eQVzz/h, for the isotope's tabulated quadrupole moment Q (Stone, IAEA, INDC(NDS)-0833, 2021).", "Spin–orbit coupling is left out, which can move the gradients at and beside Pt. In our tests it moved some heavy elements' by next to nothing, and Bi's in Bi₂Se₃ by over half.", "The gradients are those of the magnetic state, whose order, uneven filling of the orbitals or slight distortion can give a site a gradient or an asymmetry that the structure's symmetry forbids. Where it makes a site's atoms differ, the largest is given. An NQR line leaves out the hyperfine field of that order, which would split it.", "The remaining notes are on the crystal's structure and ground state.", "r²SCAN puts the magnetic metals Cr, Fe and Co too low in energy beside many of their compounds, so one that has been made can seem unstable, most of all where that element is among its competing phases.", "r²SCAN can give a metal moments that are too large, or that the real one lacks, and can choose the wrong order.", "r²SCAN's large moments on Cr made several metals' volumes over 5% too large in our tests."], "caution": "The crystal's structure or ground state is in some doubt; see the notes after the results.", "structure": {"cell": {"a": 4.814}, "sites": [["Cr", "6c", 0.25, 0, 0.5], ["Pt", "2a", 0, 0, 0]], "relaxed_in": "r²SCAN", "starting_structure": "a measured one from the Crystallography Open Database"}, "values": {"sites": {"Cr": {"Vzz_1e21_V_per_m2": 3.66, "asymmetry": 0.04, "Vzz_axis": "towards a neighbouring Cr", "isotope": "53Cr", "quadrupole_coupling_size_MHz": 13.3, "highest_NQR_line_MHz": 6.63}, "Pt": {"Vzz_1e21_V_per_m2": null}}}, "ground_state": {"method": "r²SCAN", "program": "dft", "energy_above_hull_meV_per_atom": 93, "magnetic_order": "antiferromagnetic"}, "notes_on_the_results": {"notes": ["In 10²¹ V/m², Vzz comes out as +7.48 (asymmetry 0.00) at Pt. That isn't given as a value, since it's what is left of large parts that cancel, on which our codes have disagreed.", "By Löwdin's projections, Cr's d orbitals hold 5.06 electrons, and dxy + dx²−y² − (dxz + dyz)/2 − dz² is −0.07, with z along the axis of Vzz. These counts move charge from anions to cations, so they compare only between sites with like neighbours, and to about 0.03 electron. A positive imbalance makes Vzz more positive, but uneven p orbitals, which aren't counted, often outweigh it.", "The remaining notes are on the crystal's structure and ground state.", "Its volume ends 7% larger than in the measured structure from which it began, which is beyond the usual error.", "In its magnetic order, a distortion strains the crystal by up to 0.5% and shifts atoms by up to 0.02 Å, which is averaged out in the structure that is given."]}, "run_times": {"this_property": ["r²SCAN single point with electric field gradients, 2 runs (8 atoms, spin-polarised): 98 s (2,048 k-points) and 3.4 min (3,456 k-points) on 16 vCPUs.", "r²SCAN single point (8 atoms, 864 k-points, spin-polarised): 41 s on 16 vCPUs (Intel Xeon).", "Together these used 92 vCPU-minutes."]}}